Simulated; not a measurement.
{"formula": "EuOs4Sb12", "space_group": "Im-3", "property": "sound speeds, the Debye temperature, and rough estimates of the thermal conductivity", "method": {"name": "Christoffel's equation for sound, starting from the crystal as relaxed in BLYP", "program": "dft", "run_in": "BLYP", "by_quantity": ["Debye temperature, longitudinal speed of sound, transverse speed of sound: BLYP, from the elastic constants"], "in_general": "The elastic constants, from strained cells in the ground state's own method, give the speeds and the Debye temperature. Cahill's model gives the conductivity of a glass, and Slack's formula a rough one for the crystal, with no scattering calculated and the anharmonicity guessed from Poisson's ratio. In our test on 51 measured crystals, with r²SCAN's elastic constants, Slack's was typically off by a factor of 2.6, either way. The ground state's own program gives the stresses. Our own scripts fit the elastic constants to them, and apply the published formulas."}, "values": {"longitudinal_sound_speed_of_a_polycrystal_in_km/s": 3.84, "shear_sound_speed_of_a_polycrystal_in_km/s": 2.14, "Debye_mean_of_the_sound_speeds_in_km/s": 2.38, "highest_sound_speed_in_any_direction_in_km/s": 4.02, "lowest_sound_speed_in_any_direction_in_km/s": 1.99, "acoustic_impedance_of_a_polycrystal_in_MRayl": 33.8, "Debye_temperature_from_the_elastic_constants_in_K": 238, "least_lattice_thermal_conductivity_at_300_K_by_Cahill's_model_in_W/(m_K)": 0.49, "lattice_thermal_conductivity_at_300_K_by_Slack's_formula_in_W/(m_K)": null}, "structure": {"cell": {"a": 9.634}, "sites": [["Eu", "2a", 0, 0, 0], ["Os", "8c", 0.25, 0.25, 0.25], ["Sb", "24g", 0, 0.1564, 0.3379]], "relaxed_in": "BLYP", "starting_structure": "a calculated one from the Materials Project"}, "notes_on_the_results": {"notes": ["Sound, from the elastic constants by the DFT code's BLYP: in a polycrystal 3.84 km/s lengthwise and 2.14 in shear, from a bulk modulus of 76.1 GPa, a shear modulus of 40.3 GPa and a density of 8.82 g/cm³. Its acoustic impedance is 33.8 MRayl.", "The three waves' speeds in km/s are 4.02, 1.99 and 1.99 along a. Over all directions they range from 1.99 to 4.02.", "Debye temperature: 238 K, from a mean speed of 2.38 km/s, which is over the single crystal's directions and weights the slowest waves most.", "Cahill's model gives 0.49 W/(m K) at 300 K for the conductivity that its lattice would have as a glass, which is roughly the least that it could have.", "In BLYP it is a metal, whose electrons carry and scatter heat, so Slack's estimate is left out."]}, "run_times": {"this_calculation": ["BLYP relaxation in a fixed cell for the elastic constants, 3 runs (17 atoms, 8×8×8 k-mesh, spin-polarised): from 54 s (3 steps) to 8.5 min (6 steps) on 16 vCPUs (AMD EPYC), summing to 17 min."]}}